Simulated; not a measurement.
{"formula": "Sr2Ti2Sb2OF2", "space_group": "I4/mmm", "property": "core-level shift in X-ray photoemission", "of": {"line": "Ti 2p", "reference": "titanium, in space group 194"}, "method": {"name": "r²SCAN without spin–orbit coupling, with a core electron lifted to the Fermi level on one atom in a supercell of 108 atoms, and the valence electrons relaxed (ΔSCF). Our own script subtracts the reference crystal's result", "program": "VASP 6.6.1", "known_error": "Our only tests on magnets were ten lines of Fe, Co, Ni, NiO, Co₃Sn₂S₂, CuBi₂O₄ and VN (to which r²SCAN gives moments), of which divalent Cu's lay 1.5 eV below the measured one, and the others from 0.7 below to 0.4 above, while in ionic oxides without moments most lines were about 1 eV too high."}, "notes": ["A positive shift is a higher binding energy than the reference's. The initial-state part is from the level's depth in the ground state, and the screening part is positive where the hole is screened less well than in the reference. Satellites, vibrations and surfaces are left out.", "The level's depth is from the crystal's own cell, and the screening part from two runs of the supercell with the same settings, with the hole and without. There the hole's atom is a species of its own, and the others may have softer PAW files.", "The reference was calculated at its measured structure.", "The remaining notes are on the crystal's structure and ground state.", "Without a U, r²SCAN can turn an insulating oxide or halide with moments into a metal.", "r²SCAN can give a metal moments that are too large, or that the real one lacks, and can choose the wrong order."], "caution": "Some of these results are doubtful; see the notes after them.", "values": {"binding_energy_shift_eV": null, "counted_from": "the Fermi level", "reference_counted_from": "the Fermi level"}, "structure": {"cell": {"a": 4.118, "c": 20.983}, "sites": [["Sr", "4e", 0, 0, 0.1838], ["Ti", "4c", 0, 0.5, 0], ["Sb", "4e", 0, 0, 0.4041], ["O", "2a", 0, 0, 0], ["F", "4d", 0, 0.5, 0.25]], "relaxed_in": "r²SCAN", "starting_structure": "a calculated one from the Materials Project"}, "ground_state": {"method": "r²SCAN", "program": "our DFT code", "energy_above_hull_meV_per_atom": 0, "magnetic_order": "antiferromagnetic"}, "notes_on_the_results": {"notes": ["A magnetic oxide or halide that has no gap here may be a false metal, whose orbitals can rearrange throughout the supercell once the hole lowers the symmetry, and so make the hole too cheap. In a cell of 54 atoms a hole's cost differs by 0.60 eV, for that reason or another, so these numbers aren't counted as this crystal's values.", "These are the figures that aren't counted. Ti: 454.49 eV, which is 0.69 higher than in titanium: +0.70 from the level's depth in the ground state, and +0.00 from the screening of the hole.", "The spins were started in the crystal's antiferromagnetic order. The reference, titanium, is calculated with no moments allowed, so any shift includes what the moments themselves do. The calculated moment on Ti, if it is real, would split the line into a multiplet. That is left out, since the level is averaged over both spins, so a spectrum's tallest peak may lie elsewhere. The hole changes its atom's valence moment from 0.5 to 0.1 μB. A real line then has satellites, and this is the energy of its best screened part.", "The remaining notes are on the crystal's structure and ground state.", "In its magnetic order, a distortion strains the crystal by up to 0.6% and shifts atoms by up to 0.05 Å, which is averaged out in the structure that is given."]}, "run_times": {"this_property": ["VASP, r²SCAN ground state with its core levels, 2 runs: 37 s (2 atoms, 6,776 k-points) and 37 min (18 atoms, 240 k-points, spin-polarised) on 16 vCPUs (AMD EPYC).", "VASP, r²SCAN ΔSCF core-level binding energy from a ground state and a core-hole run, 3 runs: from 8.3 min (36 atoms, 4×4×4 k-mesh) to 5.3 h (108 atoms, 16 k-points, spin-polarised) on 16 vCPUs (AMD EPYC), summing to 6.6 h.", "Together these used 115 vCPU-hours.", "Its runs, timed or not, include those on its reference."]}}